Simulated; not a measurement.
{"formula": "Ta3MnRu4", "space_group": "Pmmm", "property": "relaxed structure and formation energy", "method": {"name": "r²SCAN", "program": "dft", "known_error": "On magnetic metals in our tests, it missed measured formation enthalpies by 0.08 eV per atom and volumes by 2% on average. Its competing phases and elements may have used one too. Put on one zero, their energies agreed within 0.13 meV per atom in nine of ten, but about one magnetic run in fifty ended in another state."}, "notes": ["A learned potential took the relaxation's first steps, and DFT finished it. No distortion of lower symmetry was looked for, except any that an order of spins or orbitals brings, so the crystal may be unstable against one.", "The values with spin–orbit coupling rest on a further run, with no atom moved and the spins started along c. All the others leave it out.", "The hull is built from a list of measured and predicted phases of these elements, in the same method. Most of those were relaxed by a learned potential and then loosely by DFT, which in a few left the potential's cell as it was.", "In our tests the cohesive energies of 22 transition metals missed by 0.4 eV per atom on average, and a compound carries its elements' errors in proportion.", "The states at the Fermi level are averaged over about 0.1 eV.", "A label such as Ta1 counts that element's sites, in the structure's order.", "The formation energy is relative to bcc Ta, antiferromagnetic δ-Mn (lower in r²SCAN than its usual form) and hcp Ru.", "Our list of phases has no other structure of this formula, so none was compared.", "r²SCAN can give a metal moments that are too large, or that the real one lacks, and can choose the wrong order."], "caution": "Some of these results are doubtful; see the notes after them.", "structure": {"cell": {"a": 3.196, "b": 4.386, "c": 8.735}, "sites": [["Ta", "1a", 0, 0, 0], ["Ta", "2r", 0, 0.5, 0.2614], ["Mn", "1c", 0, 0, 0.5], ["Ru", "1f", 0.5, 0.5, 0], ["Ru", "1h", 0.5, 0.5, 0.5], ["Ru", "2s", 0.5, 0, 0.2455]], "relaxed_in": "r²SCAN", "before_relaxation": {"source": "a calculated one from the Alexandria database", "space_group": "Pmmm", "cell": {"a": 3.266, "b": 4.368, "c": 8.725}, "sites": [["Ta", "1a", 0, 0, 0], ["Ta", "2r", 0, 0.5, 0.263], ["Mn", "1c", 0, 0, 0.5], ["Ru", "1f", 0.5, 0.5, 0], ["Ru", "1h", 0.5, 0.5, 0.5], ["Ru", "2s", 0.5, 0, 0.2463]]}}, "values": {"formation_energy_eV_per_atom": -0.424, "energy_above_hull_meV_per_atom": 5, "cohesive_energy_eV_per_atom": 6.96, "band_gap_eV": 0.0, "states_at_fermi_level_per_eV_per_atom": 0.4, "unenhanced_sommerfeld_coefficient_mJ_per_K2_per_mol_of_atoms": 0.94, "density_g_per_cm3": 13.59, "volume_Å3_per_atom": 15.3, "magnetic_order": "ferrimagnetic", "kind_of_order_is_decided_in_this_method": false, "net_moment_μB_per_formula_unit": 0.16, "formation_energy_with_spin_orbit_eV_per_atom": -0.432, "band_gap_with_spin_orbit_eV": 0.0, "states_at_fermi_level_with_spin_orbit_per_eV_per_atom": 0.39, "dimensions_of_bonding": 3, "is_polar": false, "nearest_neighbours_Å": {"Ta–Ru": 2.63, "Mn–Ru": 2.71}, "neighbours": {"Ta1": "8 Ru (4 at 2.67 and 4 at 2.71 Å) and 6 Ta (4 at 3.17 and 2 at 3.20 Å)", "Ta2": "8 Ru (2 at 2.63, 4 at 2.72 and 2 at 2.79 Å), 2 Mn at 3.03 Å and 4 Ta (2 at 3.17 and 2 at 3.20 Å)", "Mn": "8 Ru (4 at 2.71 and 4 at 2.74 Å), 4 Ta at 3.03 Å and 2 Mn at 3.20 Å", "Ru1": "8 Ta (4 at 2.71 and 4 at 2.79 Å) and 6 Ru (4 at 3.07 and 2 at 3.20 Å)", "Ru2": "4 Ta at 2.63 Å, 4 Mn at 2.71 Å and 6 Ru (4 at 3.12 and 2 at 3.20 Å)", "Ru3": "6 Ta (2 at 2.67 and 4 at 2.72 Å), 2 Mn at 2.74 Å and 6 Ru (2 at 3.07, 2 at 3.12 and 2 at 3.20 Å)"}, "lowest_mixture_of_other_formulas": [{"formula": "Ta2MnRu3", "space_group": "P4/mmm", "share_of_atoms": 0.75, "formation_energy_eV_per_atom": -0.429, "structure_is_from": "Alexandria"}, {"formula": "TaRu", "space_group": "P2/m", "share_of_atoms": 0.25, "formation_energy_eV_per_atom": -0.429, "structure_is_from": "our own calculations"}], "energy_above_that_mixture_meV_per_atom": 5}, "notes_on_the_results": {"notes": ["Another order lies about as low in the rougher runs, and the net moment is small, so the kind of order isn't decided.", "The relaxed crystal is itself among the listed phases, one from Alexandria."]}, "run_times": {"relaxation_and_ground_state": ["The learned potential PET-OMat, first guess at the structure, which DFT may not use (8 atoms): 8 s on 4 vCPUs (Intel Xeon).", "r²SCAN single point, 16 runs (spin-polarised): from 13 s (8 atoms, 378 k-points, light settings) to 4.0 min (32 atoms, 96 k-points, light settings) on 4 vCPUs, summing to 15 min.", "r²SCAN single point, 2 runs (32 atoms, spin-polarised, light settings): 3 s (108 k-points) and 4 s (112 k-points) on one H100 GPU.", "r²SCAN single point (8 atoms, 704 k-points, spin-polarised): 13 s on 16 vCPUs (AMD EPYC).", "r²SCAN relaxation, 3 runs (spin-polarised): from 27 s (8 atoms, 288 k-points, 5 steps) to 65 s (16 atoms, 168 k-points, 5 steps) on 4 vCPUs, summing to 2.4 min.", "r²SCAN relaxation (16 atoms, 352 k-points, spin-polarised, 4 steps): 42 s on 16 vCPUs (AMD EPYC).", "r²SCAN single point (8 atoms, 378 k-points, spin-polarised, light settings): 41 s on 4 vCPUs (AMD EPYC 9R45).", "r²SCAN single point with band energies (16 atoms, 352 k-points, bands at 200 k-points, spin-polarised): 2.1 min on 4 vCPUs (AMD EPYC 9R45).", "r²SCAN single point with density of states (16 atoms, 70 k-points, 560-point k-mesh for the density of states, spin-polarised): 6.0 min on 4 vCPUs (Intel Xeon Platinum 8488C).", "r²SCAN+SOC single point with density of states (16 atoms, 70 k-points, 560-point k-mesh for the density of states): 5.4 min on 16 vCPUs (AMD EPYC).", "Together these used 3.4 vCPU-hours and 7 s of an H100."]}}